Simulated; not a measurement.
{"formula": "TiGeO4", "space_group": "P2_1/c", "property": "spin–orbit splittings at the band edges", "method": {"name": "r²SCAN with spin–orbit coupling", "program": "dft", "known_error": "In our tests on 11 semiconductors with no atom heavier than tellurium, r²SCAN's split-off energies were typically 5% under the measured ones (in Carrier and Wei, arXiv:cond-mat/0403409), while its gaps are usually too narrow, and its spin splittings have had only one test against measurement (Sakano et al., arXiv:1205.3005)."}, "notes": ["The bands, and so the gap, were made self-consistent with spin–orbit coupling, with no atom moved.", "The crystal has an inversion, which with time reversal keeps every level twofold, so no band's spins are split.", "The remaining notes are on the crystal's structure and ground state.", "The gap in r²SCAN is typically 20 to 30% too narrow, by our tests."], "values": {"r²SCAN_gap_without_the_coupling_eV": 1.95, "r²SCAN_gap_with_the_coupling_eV": 1.95, "valence_top_at": "Γ", "conduction_bottom_at": "Γ", "valence_spin_splitting_meV": 0, "valence_spin_splitting_coefficient_α_eV_Å": 0, "conduction_spin_splitting_meV": 0, "conduction_spin_splitting_coefficient_α_eV_Å": 0}, "structure": {"cell": {"a": 5.373, "b": 4.492, "c": 5.347, "beta": 113.47}, "sites": [["Ti", "2a", 0, 0, 0], ["Ge", "2d", 0.5, 0, 0.5], ["O", "4e", 0.1603, 0.1864, 0.3554], ["O", "4e", 0.3534, 0.7023, 0.6571]], "relaxed_in": "r²SCAN", "starting_structure": "a calculated one from the Alexandria database"}, "ground_state": {"method": "r²SCAN", "program": "dft", "energy_above_hull_meV_per_atom": 46, "magnetic_order": "none"}, "notes_on_the_results": {"notes": ["Without the coupling, neither edge is a threefold level that lies clear of the other bands, so no split-off energy is given."]}, "run_times": {"this_property": ["r²SCAN+SOC single point with band energies (12 atoms, 72 k-points, with a search for the band edges over many further k-points): 7 s on 16 vCPUs (AMD EPYC)."]}}